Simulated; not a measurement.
{"formula": "C19H16FN3O", "space_group": "P-1", "property": "refractive index and optical absorption", "method": {"name": "r²SCAN+rVV10 by independent particles, moved to HSE06's gap, without excitons, local fields, phonons or spin–orbit coupling", "program": "dft", "known_error": "In our tests on three crystals of molecules or rare-gas atoms the refractive index was 6 to 9% too high, partly because their relaxed cells are denser than the measured ones."}, "notes": ["Local fields, which are strong in a molecule or a molecular ion, would lower the index most along its bonds, and can halve the birefringence, though they hardly changed a carbonate's.", "The onsets rest on HSE06's gap, which is too narrow in such crystals, and leave out excitons, which lower a real edge and so take back much of that error, or reverse it. In our two tests, that gap lay 0.3 and 0.4 eV above the measured edge of absorption.", "Coordinates of k are in the reciprocal axes of the conventional cell.", "The remaining notes are on the crystal's structure and ground state.", "In a crystal of molecules, the gap in r²SCAN+rVV10 was typically 35 to 45% narrower than by G₀W₀ in our tests."], "values": {"refractive_index_at_long_wavelengths": 1.86, "electronic_permittivity": 3.5, "refractive_index_at_589_nm": 1.95, "refractive_index_at_589_nm_by_polarisation": {"at 14° from b": 1.58, "at 29° from a": 1.9, "at 29° from c": 2.36}, "birefringence_at_long_wavelengths": 0.596, "birefringence_at_589_nm": 0.78, "abbe_number": 9.9, "onset_of_direct_absorption_at_1_per_μm_eV": 3.39, "onset_above_band_gap_eV": 0.0, "onset_of_direct_absorption_at_10_per_μm_eV": 3.39, "direct_absorption_at_589_nm_per_μm": 0, "efficiency_of_an_ideal_solar_cell_0.5_μm_thick_by_direct_absorption_percent": 1.8}, "structure": {"cell": {"a": 6.216, "b": 10.277, "c": 11.816, "alpha": 100.93, "beta": 93.27, "gamma": 92.8}, "sites": [["C", "2i", 0.008, 0.1729, 0.4386], ["C", "2i", -0.0085, 0.6051, 0.8717], ["C", "2i", 0.0326, 0.1813, 0.5539], ["C", "2i", 0.0318, 0.5578, 0.7573], ["C", "2i", 0.0961, 0.1119, 0.2363], ["C", "2i", 0.0987, 0.766, 0.2482], ["C", "2i", 0.1404, 0.7728, 0.3723], ["C", "2i", 0.1591, 0.1243, 0.3541], ["C", "2i", 0.1546, 0.6775, 0.9462], ["C", "2i", 0.2304, 0.0609, 0.1512], ["C", "2i", 0.2278, 0.713, 0.1606], ["C", "2i", 0.2338, 0.58, 0.7162], ["C", "2i", 0.2829, 0.5227, 0.595], ["C", "2i", 0.3644, 0.0849, 0.3852], ["C", "2i", 0.3555, 0.7054, 0.9068], ["C", "2i", 0.3929, 0.6562, 0.7924], ["C", "2i", 0.4283, 0.0205, 0.1862], ["C", "2i", 0.4359, 0.651, 0.1656], ["C", "2i", 0.4987, 0.0317, 0.3014], ["H", "2i", 0.062, 0.858, 0.7884], ["H", "2i", 0.0955, 0.4985, 0.3012], ["H", "2i", 0.1647, 0.4129, 0.096], ["H", "2i", 0.1441, 0.797, 0.5954], ["H", "2i", 0.1789, 0.1547, 0.596], ["H", "2i", 0.1423, 0.4674, 0.5464], ["H", "2i", 0.1845, 0.0529, 0.0601], ["H", "2i", 0.3367, 0.6003, 0.5493], ["H", "2i", 0.3439, 1.0017, 0.6779], ["H", "2i", 0.4117, 0.4536, 0.5945], ["H", "2i", 0.42, 0.0975, 0.4753], ["H", "2i", 0.4308, 0.2736, 0.8097], ["H", "2i", 0.4673, 0.5899, 0.0829], ["H", "2i", 0.4369, 0.5913, 0.2326], ["H", "2i", 0.48, 0.7652, 0.9645], ["H", "2i", 0.4505, 0.3223, 0.2386], ["O", "2i", 0.3143, 0.7383, 0.4096], ["N", "2i", 0.0804, 0.2204, 0.9116], ["N", "2i", 0.0851, 0.1955, 0.8007], ["N", "2i", 0.1113, 0.7234, 0.0631], ["F", "2i", 0.4389, 0.0312, 0.8943]], "relaxed_in": "r²SCAN+rVV10", "starting_structure": "a measured one from the Crystallography Open Database"}, "ground_state": {"method": "r²SCAN+rVV10", "program": "dft", "energy_above_hull_meV_per_atom": 255, "magnetic_order": "none"}, "notes_on_the_results": {"notes": ["Every transition is moved up by 0.69 eV, which makes the least direct gap 3.39 eV, as in HSE06. That is also its band gap.", "The transition across r²SCAN+rVV10's least direct gap, at a point near k = (0.05, 0.44, −0.24), is weak: its Kane energy 2|p|²/m is 0.81 eV, as a mean over polarisations. The first transition at that point whose mean Kane energy is 1 eV or more lies 0.12 eV higher. But absorption is strong just above that gap, so the transition across the least direct gap doesn't describe the edge.", "Some polarisation reaches 1 per μm at 3.39 eV, and each has done so by 3.66 eV. But they don't all reach it at once until 3.95 eV.", "Up to 10 eV, the mean ε₂, smoothed by 0.1 eV, has 5 peaks, of which the lowest in energy and the most prominent are 7.5 at 3.5 eV, 3.9 at 5.3 eV, 3.4 at 6.0 eV and 1.1 at 7.9 eV.", "The mean indices, the absorption, its onsets and the efficiency are from n and k averaged over the three principal polarisations, whose permittivities are the eigenvalues of the complex tensor. The electronic permittivity is the mean of those eigenvalues in the static limit, and so needn't be the mean index squared.", "The remaining notes are on the crystal's structure and ground state.", "Its volume ends 8% smaller than in the measured structure from which it began. The calculation leaves out thermal and zero-point expansion."]}, "run_times": {"this_property": ["HSE06 single point with band energies (80 atoms, 12 k-points, bands at 7 k-points): 74 s on 32 vCPUs (Intel Xeon).", "r²SCAN+rVV10 single point with independent-particle optics (80 atoms, 24 k-points, 12-point k-mesh for the optics, 305 bands, k·p interpolation between the k-points): 94 s on 16 vCPUs (Intel Xeon).", "r²SCAN+rVV10 single point with independent-particle optics (80 atoms, 24 k-points, 1 k-point for the optics, 110 empty bands): 33 s on 16 vCPUs (AMD EPYC).", "Together these used 73 vCPU-minutes."]}}